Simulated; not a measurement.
{"material": "amorphous Y₀.₇Ta₀.₃O₁.₈ on GaN", "family": "amorphous insulators on GaN and silicon carbide", "design": {"channel": "GaN", "host": "Y", "guest": "Ta", "share": 0.3, "nitrogen": 0}, "what": "band alignment of amorphous Y₀.₇Ta₀.₃O₁.₈ on GaN(0001)", "method": "The line-up is the mean of 10 stacks in r²SCAN, and the insulator's edges are the median of 6 vibrating cells in dielectric-dependent PBE0. All were quenched with the learned potential PET-MAD. The channel's edges are HSE06's, with spin–orbit coupling. The code is our DFT code, but for the channel's lattice and spin–orbit shift and the permittivity, which are VASP's. The interfaces are abrupt, with no interlayer. A stack has a gap if r²SCAN gives it over 0.3 eV at its one k-point. The others are averaged in, and the barriers are unsound if they are the majority. The optical permittivity is from r²SCAN in VASP.", "check_against_measurements": {"summary": "Barriers for holes were compared with 18 photoemission values from three groups, mostly of simple oxides on GaN. A change of insulator within one group's values was 0.63 eV off, against 1.03 eV for predicting no change, but among the metal oxides alone it was hardly better than predicting no change. Barriers for electrons failed the same check (1.6 eV off, no better than no change), and oxynitrides, the interface's own dipole and the other properties are unchecked.", "properties": {"barrier for holes": {"bar": "missed, with an error in a change of 0.63 eV, where 0.5 was allowed and predicting no change gives 1.03", "least_change_taken_as_resolved": "0.65 eV"}}, "failed": {"barrier for electrons": "an error in a change of 1.63 eV, against a bar of 0.50 and 1.60 for predicting no change"}}, "known_limit": "Against 12 measured cases on GaN and SiC, ten of this method's conduction edges were within about 0.8 eV, as often high as low. MgO's was about 3 eV too low, and that of an oxide of Al and Ti 1.5 eV too high. So a change in the barrier for electrons between insulators was no better than predicting none.", "caveats": ["By our own rule, a cell is partly crystallised if its cations' strongest Bragg peak is over half a perfect crystal's. Glassy ones have 0.15 to 0.4 of it, and some lie between.", "The hybrid's gaps of these glasses can miss those of real films by about 2 eV either way. Silica's is 9.9 eV against a measured 8.9 (Afanas'ev and Stesmans, 2000), and MgO's barriers on GaN are 2.3 eV for holes and 0.1 for electrons, against a measured 1.2 and 2.8 (Supardan and colleagues, 2019)."], "percent_of_stacks_with_a_gap": 100.0, "channel_gap_ev": 3.154, "values": {"electron_barrier_ev": 1.446, "hole_barrier_ev": 1.273, "insulator_gap_ev": 5.874, "density_g_cm3": 6.032, "optical_permittivity": 3.874}, "standard_errors_of_sampling": {"electron_barrier_ev": 0.136, "hole_barrier_ev": 0.112, "insulator_gap_ev": 0.14, "density_g_cm3": 0.019, "optical_permittivity": 0.015}, "partly_crystallised_but_counted_with_the_rest": {"stacks": "1 of 10", "cells_of_the_glass": "0 of 6"}, "definitions": "The barrier for holes is the channel's valence edge less the insulator's, and that for electrons is the insulator's conduction edge less the channel's. By our own rule, the glass's valence edge passes over one filled level for every 20 anions, which in oxides usually puts it 0.2 to 0.7 eV under the highest, and with nitrogen can put it further. Its conduction edge passes over up to as many empty levels that are spread over fewer than ten atoms.", "run_times": ["r²SCAN and HSE06 on the channel's crystal in our DFT code (4 atoms): 11 s on 16 vCPUs (Intel Xeon).", "melt, quench and vibrations of the glass with PET-MAD, 6 runs (101 atoms): 1,270 to 1,423 s each on 4 vCPUs (AMD EPYC).", "r²SCAN relaxation of the glass in our DFT code, 6 runs (101 atoms): 115 to 1,038 s each on 16 vCPUs (AMD EPYC, Intel Xeon).", "levels of the glass in our DFT code, once with HSE06 and twice with dielectric-dependent PBE0, 6 runs (101 atoms): 307 to 433 s each on 16 vCPUs (Intel Xeon).", "melt and quench of the insulator on the channel with PET-MAD, 10 runs (278 atoms): 794 to 2,081 s each on 16 vCPUs (AMD EPYC, Intel Xeon).", "r²SCAN relaxation of the stack in our DFT code, 10 runs (368 atoms): 452 to 675 s each on 16 vCPUs (AMD EPYC, Intel Xeon)."]}